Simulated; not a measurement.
{"series": "Selective deposition: MoO₂Cl₂ [dichlorodioxomolybdenum], after each inhibitor, on two surfaces. The first is Si(100)-(2×1), with one H on each dimer atom, and the second is amorphous HfO₂ with 6.7 OH per nm²", "what_changes": "the inhibitor", "about": "These values are gathered from the members' own records, and the series may have further members that aren't given here. A pair of members is compared in the methods that have both. The methods disagree on it if two put it in opposite orders, each by more than any stated margin, and it's otherwise too close to tell if one is within that margin. Signs are counted likewise. A percentage is null where the mean size is within the margin. Agreement between methods doesn't show that they're right.", "quantities": [{"quantity": "the inhibitor's binding energy on the first clean surface less that on the second, in eV, which is negative where the first binds it more strongly", "methods_and_checks": ["Plane-wave PAW DFT, on periodic slabs. Learned potentials quenched any glass and proposed the poses and paths, and r²SCAN+rVV10 refined the lowest, so it gives the structures, bond lengths and charges. The other functionals' energies are single points on those structures, with hybrids only where the slab has a gap. A lower pose or path may exist, and only a few sorts of first reaction were searched. This method's transition states missed our check against measurements: r²SCAN+rVV10 put 18 of 19, mostly of small molecules on silicon and metals, lower against the gas than experiments do, and was off by 0.38 eV on average (76% of their mean size, or 3.7 decades in a rate at 250 °C), and rev-vdW-DF2 by 0.30 eV (59%). A second check judged r²SCAN+rVV10's mean errors by pass marks that we fixed beforehand. Its measurements are mostly of small molecules, and its desorptions mostly of weakly bound ones, near 200 K. The 55 free-energy barriers to desorption from metals were 22% off, mostly too high, which passes, but is no better than guessing one value for all (rev-vdW-DF2 was 30% off, mostly too low, and misses). Without Au and Ag r²SCAN+rVV10's error is 32%, which would miss. The 31 on bare oxides and graphite were 18% off, which passes (rev-vdW-DF2 was 29% off, and misses). The 20 prefactors of desorption were 1.5 decades off, mostly too high, which only just passes, but is no better than guessing one value for all. The 16 free-energy barriers to a first reaction on metals were 26% off, mostly too low, which misses (rev-vdW-DF2 was 26% off, mostly too low, and misses). The 14 free-energy barriers to a layer's decomposition on metals were 51% off, mostly too high, which misses, and is no better than guessing one value for all (rev-vdW-DF2 was 50% off, and misses). The worst was four times too high, in a perfect layer that left its fragments no free site, and 3 more layers gave no value. The 10 chances that a precursor reacts at a collision were 4.2 decades off, too high in 8, which misses, and is no better than guessing one value for all (rev-vdW-DF2 was 4.0 decades off, too high in 8, and misses). About half of those references are our estimates from the dose that saturates a face, whereas the calculation is for its best site. The 12 chances that H₂ or CH₄ reacts at a collision with a metal were 1.6 decades off, too high in 12, which passes (rev-vdW-DF2 was 1.0 decades off, too high in 10, and passes). The 43 full layers' densities were 27% off, which misses. On metals the outcome was right for 42 of 43 molecules that react on heating, and 18 of 27 that leave whole, which misses. Another 5 of its slowest cases hadn't ended. No rate was checked for a precursor of Mo, Ru or Hf, on a native oxide, or for any precursor on a layer. These are calculated steps on ideal slabs, and no forecast of whether or where a film grows, even where the methods agree. A rule that we built on such steps called 22 of 50 published cases of selective deposition rightly (44%), where always saying “no selectivity” gets 25. Our H-terminated Si(100) is taken to keep all its H, but a dimer's loss of H₂ costs only 2.2 eV on average in r²SCAN+rVV10. So a hot face has some bare dimers, whose reactions are left out, and can outweigh those that are given."], "members": [{"member": "AcOH [acetic acid]", "r²SCAN+rVV10": 0.97, "rev-vdW-DF2": 0.82, "optB88-vdW": 0.87, "HSE06-D3(BJ)": 0.94, "ωB97M-V": 0.88}, {"member": "BuPO₃H₂ [butylphosphonic acid]", "r²SCAN+rVV10": 1.54, "rev-vdW-DF2": 1.26, "optB88-vdW": 1.32, "HSE06-D3(BJ)": 1.52, "ωB97M-V": 1.35}, {"member": "BuSH [butanethiol]", "r²SCAN+rVV10": 0.74, "rev-vdW-DF2": 0.57, "optB88-vdW": 0.66, "HSE06-D3(BJ)": 0.77, "ωB97M-V": 0.7}, {"member": "EtOH [ethanol]", "r²SCAN+rVV10": 0.88, "rev-vdW-DF2": 0.74, "optB88-vdW": 0.8, "HSE06-D3(BJ)": 0.83, "ωB97M-V": 0.82}, {"member": "Hacac [acetylacetone (enol)]", "r²SCAN+rVV10": 1.02, "rev-vdW-DF2": 0.81, "optB88-vdW": 0.94, "HSE06-D3(BJ)": 1.03, "ωB97M-V": 0.99}, {"member": "Si(nPr)(OMe)₃ [trimethoxy(propyl)silane]", "r²SCAN+rVV10": 1.06, "rev-vdW-DF2": 0.7, "optB88-vdW": 0.87, "HSE06-D3(BJ)": 1.0, "ωB97M-V": 1.07}, {"member": "SiMe₃(NMe₂) [(dimethylamino)trimethylsilane]", "r²SCAN+rVV10": 0.73, "rev-vdW-DF2": 0.44, "optB88-vdW": 0.57, "HSE06-D3(BJ)": 0.72, "ωB97M-V": 0.79}, {"member": "aniline", "r²SCAN+rVV10": 1.02, "rev-vdW-DF2": 0.8, "optB88-vdW": 0.92, "HSE06-D3(BJ)": 1.06, "ωB97M-V": 1.03}, {"member": "hexyne [3-hexyne]", "r²SCAN+rVV10": 0.6, "rev-vdW-DF2": 0.4, "optB88-vdW": 0.5, "HSE06-D3(BJ)": 0.58, "ωB97M-V": 0.59}, {"member": "pyridine", "r²SCAN+rVV10": 1.07, "rev-vdW-DF2": 0.92, "optB88-vdW": 1.04, "HSE06-D3(BJ)": 1.14, "ωB97M-V": 1.11}], "agreement": {"margin": 0.05, "all methods": {"on_each_member's_sign": {"agree": 10, "disagree": 0}, "on_each_pair's_order": {"agree": 32, "disagree": 3, "too_close_to_tell": 10}}, "rev-vdW-DF2 against r²SCAN+rVV10": {"on_each_member's_sign": {"agree": 10, "disagree": 0}, "on_each_pair's_order": {"agree": 33, "disagree": 1, "too_close_to_tell": 11}, "mean_difference": -0.217, "mean_absolute_difference_as_percent_of_the_mean_size": 22.5, "mean_absolute_difference_in_changes_between_members_as_percent_of_their_mean_size": 29.2}, "optB88-vdW against r²SCAN+rVV10": {"on_each_member's_sign": {"agree": 10, "disagree": 0}, "on_each_pair's_order": {"agree": 35, "disagree": 0, "too_close_to_tell": 10}, "mean_difference": -0.114, "mean_absolute_difference_as_percent_of_the_mean_size": 11.8, "mean_absolute_difference_in_changes_between_members_as_percent_of_their_mean_size": 22.8}, "HSE06-D3(BJ) against r²SCAN+rVV10": {"on_each_member's_sign": {"agree": 10, "disagree": 0}, "on_each_pair's_order": {"agree": 36, "disagree": 0, "too_close_to_tell": 9}, "mean_difference": -0.004, "mean_absolute_difference_as_percent_of_the_mean_size": 3.5, "mean_absolute_difference_in_changes_between_members_as_percent_of_their_mean_size": 17.0}, "ωB97M-V against r²SCAN+rVV10": {"on_each_member's_sign": {"agree": 10, "disagree": 0}, "on_each_pair's_order": {"agree": 35, "disagree": 0, "too_close_to_tell": 10}, "mean_difference": -0.03, "mean_absolute_difference_as_percent_of_the_mean_size": 5.6, "mean_absolute_difference_in_changes_between_members_as_percent_of_their_mean_size": 28.5}}}]}